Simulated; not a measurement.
{"formula": "Sr6BiAl(BO3)6", "space_group": "R-3", "property": "spin–orbit splittings at the band edges", "method": {"name": "r²SCAN with spin–orbit coupling", "program": "dft", "known_error": "In our tests on 11 semiconductors with no atom heavier than tellurium, r²SCAN's split-off energies were typically 5% under the measured ones (in Carrier and Wei, arXiv:cond-mat/0403409), while its gaps are usually too narrow, and its spin splittings have had only one test against measurement (Sakano et al., arXiv:1205.3005)."}, "notes": ["The bands, and so the gap, were made self-consistent with spin–orbit coupling, with no atom moved.", "The crystal has an inversion, which with time reversal keeps every level twofold, so no band's spins are split.", "Coordinates of k are in the reciprocal axes of the conventional cell.", "The remaining notes are on the crystal's structure and ground state.", "With spin–orbit coupling a gap in r²SCAN is usually too narrow, so it needn't be nearer the real one than the gap without."], "structure": {"cell": {"a": 12.234, "c": 9.146}, "sites": [["Sr", "18f", 0.0419, 0.472, 0.3039], ["Bi", "3a", 0, 0, 0], ["Al", "3b", 0, 0, 0.5], ["B", "18f", 0.0572, 0.1914, 0.2471], ["O", "18f", 0.0073, 0.2619, 0.1965], ["O", "18f", 0.0322, 0.866, 0.1572], ["O", "18f", 0.0386, 0.1485, 0.3896]], "relaxed_in": "r²SCAN", "starting_structure": "a calculated one from the Materials Cloud three-dimensional crystals database, as copied in the data set Massive Atomic Diversity"}, "values": {"r²SCAN_gap_without_the_coupling_eV": 4.77, "r²SCAN_gap_with_the_coupling_eV": 3.72, "valence_top_at": "near k = (0.04, 0.96, 0.08)", "conduction_bottom_at": "near k = (0, 0, 0.62)", "valence_spin_splitting_meV": 0, "valence_spin_splitting_coefficient_α_eV_Å": 0, "conduction_spin_splitting_meV": 0, "conduction_spin_splitting_coefficient_α_eV_Å": 0}, "ground_state": {"method": "r²SCAN", "program": "dft", "energy_above_hull_meV_per_atom": 0, "magnetic_order": "none"}, "notes_on_the_results": {"notes": ["Without the coupling, the conduction edge at the zone-boundary point k = (0.5, 0, 0.5) has three levels within 531 meV. With it, the second pair of levels there lies 1.44 eV higher than the first, and the third 1.78 eV higher. The closest fit to one threefold level has a split-off energy of 1.56 eV. That doesn't count as a value, since levels so far apart may be unrelated, and fit by chance.", "Without the coupling, the valence edge isn't a threefold level that lies clear of the other bands, so it gets no split-off energy.", "The remaining notes are on the crystal's structure and ground state.", "Without spin–orbit coupling, a wide gap in r²SCAN of an oxide of Bi is typically within about 10% of the measured edge of absorption."]}, "run_times": {"this_property": ["r²SCAN+SOC single point with band energies (32 atoms, 3×3×3 k-mesh, with a search for the band edges over many further k-points): 18 s on 16 vCPUs (AMD EPYC)."]}}